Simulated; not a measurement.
{"formula": "RuMo2S4", "space_group": "P-1", "property": "electric field gradients and quadrupole couplings", "method": {"name": "r²SCAN", "program": "dft", "known_error": "In our tests on 74 crystals, 83 quadrupole couplings of various elements lay typically 10% from the measured ones, and within 25% four times in five, though small ones can be far off."}, "notes": ["The gradients are for atoms at rest. Vzz is the tensor's principal value of largest size. A coupling is the size of eQVzz/h, for the isotope's tabulated quadrupole moment Q (Stone, IAEA, INDC(NDS)-0833, 2021). A site's number counts its element's sites in the structure's order."], "caution": "Some of these results are doubtful; see the notes after them.", "structure": {"cell": {"a": 6.477, "b": 6.471, "c": 6.571, "alpha": 94.48, "beta": 91.82, "gamma": 93.96}, "sites": [["Ru", "2i", 0.0918, 0.4474, 0.2662], ["Mo", "2i", 0.0442, 0.2298, 0.9043], ["Mo", "2i", 0.2697, 0.5887, 0.9448], ["S", "2i", 0.1222, 0.8674, 0.7773], ["S", "2i", 0.2101, 0.3819, 0.6205], ["S", "2i", 0.2814, 0.7726, 0.279], ["S", "2i", 0.3661, 0.276, 0.1142]], "relaxed_in": "r²SCAN", "starting_structure": "a guess, made by putting other elements into another crystal's structure, and relaxing or resizing it with learned potentials"}, "values": {"sites": {"Ru": {"Vzz_1e21_V_per_m2": -3.33, "asymmetry": 0.9, "isotope": "101Ru", "quadrupole_coupling_size_MHz": 37.1, "highest_NQR_line_MHz": 9.97}, "Mo1": {"Vzz_1e21_V_per_m2": -3.24, "asymmetry": 0.29, "isotope": "95Mo", "quadrupole_coupling_size_MHz": 1.72, "highest_NQR_line_MHz": 0.509}, "Mo2": {"Vzz_1e21_V_per_m2": -4.15, "asymmetry": 0.18, "isotope": "95Mo", "quadrupole_coupling_size_MHz": 2.21, "highest_NQR_line_MHz": 0.658}, "S1": {"Vzz_1e21_V_per_m2": 4.6, "asymmetry": 0.23, "Vzz_axis": "at 21° to its shortest bond (to Ru)", "isotope": "33S", "quadrupole_coupling_size_MHz": 7.72, "highest_NQR_line_MHz": 3.89}, "S2": {"Vzz_1e21_V_per_m2": -6.32, "asymmetry": 0.4, "Vzz_axis": "at 60° to its shortest bond (to Mo)", "isotope": "33S", "quadrupole_coupling_size_MHz": 10.6, "highest_NQR_line_MHz": 5.45}, "S3": {"Vzz_1e21_V_per_m2": 5.91, "asymmetry": 0.12, "Vzz_axis": "at 21° to its shortest bond (to Ru)", "isotope": "33S", "quadrupole_coupling_size_MHz": 9.91, "highest_NQR_line_MHz": 4.97}, "S4": {"Vzz_1e21_V_per_m2": 4.81, "asymmetry": 0.3, "Vzz_axis": "at 15° to its shortest bond (to Ru)", "isotope": "33S", "quadrupole_coupling_size_MHz": 8.07, "highest_NQR_line_MHz": 4.1}}}, "ground_state": {"method": "r²SCAN", "program": "dft", "energy_above_hull_meV_per_atom": 5, "magnetic_order": "none"}, "notes_on_the_results": {"notes": ["By Löwdin's projections, S2's p orbital along the axis of Vzz holds 1.57 electrons, and the two across it 1.44 each on average; S3's p orbital along the axis of Vzz holds 1.38 electrons, and the two across it 1.51 each on average; S4's p orbital along the axis of Vzz holds 1.41 electrons, and the two across it 1.52 each on average. These counts move charge from anions to cations, so they compare only between sites with like neighbours, and to about 0.03 electron. In our tests an imbalance of under 0.2 electron followed the gradient poorly.", "Where the asymmetry is near 1, Vzz's sign and axis say little.", "The remaining notes are on the crystal's structure and ground state.", "At its size, the gap in r²SCAN is typically 20 to 40% too narrow, by our tests, and can be under half the real one."]}, "run_times": {"this_property": ["r²SCAN single point with electric field gradients (14 atoms, 150 k-points): 10 s on 16 vCPUs (AMD EPYC).", "r²SCAN single point (14 atoms, 150 k-points): 14 s on 16 vCPUs (AMD EPYC).", "Together these used 6.4 vCPU-minutes."]}}